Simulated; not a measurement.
{"formula": "Ag2Al5", "space_group": "R-3m", "property": "orbital make-up of the electronic states", "method": {"name": "r²SCAN, with Löwdin's projections of the states", "program": "our DFT code", "known_error": "In our tests on 61 crystals, our DFT code and VASP agreed within 0.05 eV on a centre and 1 point on a share nine times in ten, but another choice of orbitals often changes a share by 10 to 60% of itself, and typically moves a centre by 0.1 eV, or by 0.3 for an early metal's d and 0.7 for a metal's p."}, "notes": ["Our DFT code projects the states on free atoms' orbitals, made orthogonal by Löwdin's method, and our own script averages over energy, so counts and shares are approximate.", "A shell's centre is the mean energy of the middle 80% of its filled states, over all its element's atoms, and its marks are the means around their 10% and 90% points. Its count includes its share of the bonds, so a formally empty shell has one too.", "Energies are from the Fermi level, and states are counted down to −12 eV, or −17 for Al 3p. A shell may have gaps between its marks, so its centre is a mean and needn't be a level. Weight in a distant band can pull a mark far out, and the centre too.", "Densities of states are of both spins, and are converged to about 5%, except beside narrow peaks and in dips. Those at the Fermi level are averaged over about 0.1 eV, so beside a steep edge they take in its tail."], "caution": "Some of these results are doubtful; see the notes after them.", "structure": {"cell": {"a": 2.901, "c": 46.973}, "sites": [["Ag", "6c", 0, 0, 0.4286], ["Al", "3a", 0, 0, 0], ["Al", "6c", 0, 0, 0.1428], ["Al", "6c", 0, 0, 0.2858]], "relaxed_in": "r²SCAN", "starting_structure": "a calculated one from the Alexandria database"}, "values": {"filled_shells": {"Ag 4d": {"electrons_per_atom": 9.8, "centre_eV": -5.85, "lower_mark_eV": -7.1, "upper_mark_eV": -4.4}, "Al 3p": {"electrons_per_atom": 2.2, "centre_eV": -4.41, "lower_mark_eV": -8.7, "upper_mark_eV": -0.9}}, "states_at_the_fermi_level_per_eV_per_atom": 0.35, "mean_states_per_eV_per_atom_in_ranges_from_the_fermi_level": {"−1.5 to 0 eV": 0.3, "−0.3 to 0 eV": 0.27, "0 to 0.3 eV": 0.38, "0 to 1.5 eV": 0.34}, "shares_at_the_fermi_level_percent": {"Al 3p": 54, "Ag 4d": 5, "the rest": 40}, "states_at_the_fermi_level_per_eV_per_atom_of_its_element": {"Ag 4d": 0.065, "Al 3p": 0.26}}, "ground_state": {"method": "r²SCAN", "program": "our DFT code", "energy_above_hull_meV_per_atom": 13, "magnetic_order": "none"}, "notes_on_the_results": {"notes": ["Within 1.5 eV of the Fermi level the density of states, per eV and atom and averaged over about 0.1 eV, is highest (0.41) at +0.10 eV. Within 1.5 eV of the Fermi level it is lowest (0.25) at −0.25 eV.", "The rest of the states lies in shells that aren't named, such as most elements' outer s, or in no orbital, as between the atoms. At the Fermi level it is so large that the named shells are a poor description. Most metals' empty p shells aren't projected on, so their neighbours' counts and shares take in part of that weight."]}, "run_times": {"this_property": ["Our DFT code, r²SCAN single point with density of states (7 atoms, 14×14×14 k-mesh, 26×26×26 k-mesh for the density of states): 26 s on 16 vCPUs (AMD EPYC)."]}}